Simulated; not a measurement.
{"material": "amorphous Hf₅₉Al₁₈Zr₁₈Ti₅ oxide", "nominal_atomic_percent": {"Al": 6.19, "Hf": 20.27, "O": 65.64, "Ti": 1.72, "Zr": 6.19}, "how_its_cells_were_made": "The learned potential PET-MAD-S 1.6 cooled 6 melts of about 99 atoms (starting temperature 3900 to 4400 K) at 86 to 96 K/ps, with its pressure corrected to DFT's, to 45% of their starting temperature, and then to 300 K in a few ps. VASP, in r²SCAN+rVV10 without spin, then relaxed each glass's atoms and volume at 0 K. Springs kept the hot anions from pairing. So fast a quench leaves more disorder than a real glass has, and the composition may really crystallise or unmix.", "cell": "Number 3 of 6. One cell's values scatter about the glass's.", "atoms_in_the_cell": {"Al": 6, "Hf": 20, "O": 65, "Ti": 1, "Zr": 7}, "structure": {"method": "A learned potential's quench, last relaxed in r²SCAN+rVV10 by our DFT code.", "cubic_cell_side_angstrom": 10.732, "positions_angstrom": {"Al": [[2.71, 2.51, 6.09], [2.62, 5.98, 2.12], [6.88, 3.31, 9.98], [7.19, 2.08, 2.22], [0.28, 4.62, 2.21], [2.28, 7.68, 4.69]], "Hf": [[2.36, 5.39, 7.23], [8.0, 7.72, 2.86], [8.54, 5.02, 0.65], [0.6, 6.42, 9.98], [9.08, 0.05, 0.34], [8.35, 4.76, 3.88], [5.64, 0.44, 10.41], [2.56, 0.75, 0.69], [9.02, 0.18, 3.96], [7.4, 9.3, 6.35], [5.48, 1.23, 4.81], [3.71, 3.35, 2.78], [9.64, 0.7, 7.31], [5.31, 6.27, 4.59], [5.42, 3.91, 7.0], [0.85, 9.55, 9.53], [10.58, 3.22, 5.54], [10.59, 3.04, 9.55], [7.99, 6.12, 6.53], [0.24, 8.44, 6.62]], "O": [[1.61, 9.23, 5.17], [6.59, 4.77, 5.28], [9.06, 4.52, 5.92], [9.38, 6.39, 9.97], [9.55, 9.19, 9.76], [1.75, 2.43, 10.22], [1.1, 4.79, 8.84], [3.72, 7.29, 1.48], [4.1, 10.66, 3.85], [4.24, 5.66, 6.28], [8.55, 3.71, 9.65], [1.92, 4.45, 2.87], [3.91, 8.52, 7.56], [5.65, 7.32, 10.1], [9.5, 9.79, 5.87], [1.15, 8.16, 0.23], [8.76, 1.0, 2.04], [3.27, 0.78, 6.44], [2.64, 10.49, 9.39], [6.53, 4.7, 0.26], [3.39, 3.4, 7.54], [9.33, 7.43, 7.11], [7.92, 3.68, 2.22], [0.53, 10.63, 0.57], [6.58, 5.43, 7.86], [2.34, 9.86, 2.22], [1.53, 6.82, 6.02], [6.73, 5.97, 3.01], [1.23, 5.77, 0.99], [9.5, 5.83, 2.31], [7.24, 1.29, 3.88], [9.8, 1.16, 9.53], [0.18, 10.48, 3.37], [10.49, 2.62, 7.56], [6.98, 8.18, 8.13], [6.44, 7.41, 5.88], [0.51, 10.19, 7.64], [4.4, 10.27, 0.88], [9.39, 1.55, 5.43], [1.04, 7.75, 8.44], [1.32, 1.76, 5.18], [7.84, 9.29, 4.14], [5.87, 10.3, 5.82], [7.01, 1.83, 0.29], [9.32, 8.95, 1.8], [10.19, 3.8, 3.65], [1.56, 7.28, 3.13], [3.91, 2.81, 4.79], [7.25, 9.88, 10.73], [8.62, 6.69, 4.55], [7.6, 6.93, 0.89], [4.21, 5.39, 3.13], [6.12, 2.28, 6.36], [3.69, 5.65, 8.85], [6.06, 8.24, 2.38], [3.81, 4.56, 0.82], [5.48, 3.22, 8.96], [7.91, 0.0, 7.71], [2.47, 1.74, 2.42], [10.32, 3.89, 0.7], [4.15, 1.87, 10.73], [3.97, 7.83, 4.33], [5.43, 2.35, 2.6], [5.22, 0.11, 8.56], [1.63, 4.06, 5.98]], "Ti": [[3.73, 10.32, 7.78]], "Zr": [[5.51, 6.27, 1.17], [4.29, 9.03, 2.54], [3.49, 3.59, 9.8], [5.16, 7.04, 8.18], [2.09, 0.27, 4.12], [7.85, 8.05, 9.91], [0.62, 8.83, 2.07]]}}, "density": {"method": "The volume that VASP's r²SCAN+rVV10 gave after the learned potential's quench.", "known_error": "It was 4% from the measured density (root mean square) in 45 oxide glasses and dense films.", "g_per_cm3": 7.33}, "thermal_conductivity": {"method": "Calculated by the harmonic theory of Allen and Feldman, in r²SCAN+rVV10 without spin, by our plane-wave PAW DFT code. That relaxed the cell's atoms again at its volume, to 0.003 eV/Å, and found its force constants by perturbation theory, at 500 eV and Γ. They were interpolated to 4×4×4 wavevectors, with the long-ranged forces of the Born charges. A mode's diffusivity sums its couplings to the others by the heat flux, and we gave that sum's delta function a Gaussian's standard deviation of 1.2 meV, which is four spacings of the lower half of the modes. The modes have Bose–Einstein statistics, and the structure is frozen at every temperature. Anharmonicity, the long free paths of sound waves, any electrons' heat and a film's interfaces are left out.", "known_error": "It usually reads low, and it failed its check on films. For about 55 bulk oxide glasses at room temperature, it gave a median 0.8 of the measured value, and 0.65 to 1.1 for eight in ten. About a quarter of those were measured as diffusivities, which we multiplied by our own heat capacities. For 19 oxide and nitride films the median was 0.8 too, but that range was 0.5 to 1.6, and it predicted the changes between one laboratory's films no better than assuming none. In–Zn and In–Ga–Zn oxides read 0.45 to 0.75, and no oxide of Hf or Zr could be checked. Other temperatures are nearly unchecked, and the cold values can be much lower still, as Si₃N₄'s was at 100 K.", "at_300_k_w_per_m_k": 0.842, "along_x_y_and_z_at_300_k_w_per_m_k": [0.854, 0.834, 0.838], "by_temperature_w_per_m_k": {"100 K": 0.4, "150 K": 0.559, "200 K": 0.682, "250 K": 0.774, "300 K": 0.842, "400 K": 0.929, "500 K": 0.978, "600 K": 1.01}}, "dielectric_response": {"method": "Perturbation theory in r²SCAN+rVV10 by our DFT code, on a shifted 2×2×2 mesh, with the ions' part from the harmonic modes at Γ. One soft mode can dominate that part in a cell.", "known_error": "These weren't themselves checked against measurements. In 356 oxide cells both constants were a median 2% above those of a method in VASP, whose static constant erred by about 25% against measured oxides. That one was 1.6 to 1.8 times too high for five of nine films with much La or Zr, and only 0.4 to 0.6 of the four highest measured constants, those of Nb₂O₅, SrTa₂O₆, LaLuO₃ and a bismuth borate.", "electronic_dielectric_constant": 4.11, "static_dielectric_constant": 18.5, "mean_born_charges_e": {"Al": 3.05, "Hf": 4.89, "O": -2.41, "Ti": 4.42, "Zr": 5.12}}, "run_times": ["r²SCAN+rVV10 relaxation, perturbation theory with a field and Allen–Feldman sums in our DFT code (99 atoms): 752 s on 16 vCPUs (AMD EPYC)."]}